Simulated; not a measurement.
{"formula": "Sr3GaO", "space_group": "Pm-3m", "property": "magnetic ground state among collinear orders", "method": {"name": "r²SCAN+rVV10", "program": "dft", "known_error": "On metals with no moment on V to Ni or in an f shell in our tests, it told rightly whether a magnet has a net moment or is an antiferromagnet in 4 of 7, gave moments to 7 of 18 that have no magnetic order, and made weak magnets' moments several times too large. Its competing phases and elements may have used one too. Put on one zero, their energies agreed within 0.13 meV per atom in nine of ten, but about one magnetic run in fifty ended in another state."}, "notes": ["The moments are spins alone, and a site's is that within a sphere whose radius is about 0.4 of its atom's shortest bond.", "r²SCAN+rVV10 can give a metal moments that are too large, or that the real one lacks, and can choose the wrong order."], "caution": "Some of these results are doubtful; see the notes after them.", "values": {"magnetic_order": "antiferromagnetic", "kind_of_order_is_decided_in_this_method": true, "net_moment_μB_per_formula_unit": 0.0, "site_moments_μB": {"Ga": [0.29, -0.29]}, "list_of_orders": [{"order": "parallel spins", "energy_meV_per_magnetic_atom": 0}, {"order": "the ground state's order (spins opposed in 1/6 of the Ga–Ga pairs at 5.10 Å)", "energy_meV_per_magnetic_atom": 3.3}, {"order": "spins opposed in 1/3 of the Ga–Ga pairs at 5.10 Å (0.2 μB on Ga)", "energy_meV_per_magnetic_atom": 19.7}, {"order": "no moments", "energy_meV_per_magnetic_atom": 27}]}, "structure": {"cell": {"a": 5.099}, "sites": [["Sr", "3c", 0, 0.5, 0.5], ["Ga", "1a", 0, 0, 0], ["O", "1b", 0.5, 0.5, 0.5]], "relaxed_in": "r²SCAN+rVV10", "starting_structure": "a calculated one from the Alexandria database"}, "ground_state": {"method": "r²SCAN+rVV10", "program": "dft", "energy_above_hull_meV_per_atom": 21}, "notes_on_the_results": {"notes": ["By their coarse meshes of k-points, the list's energies can be several meV off.", "Spins are opposed in 1/6 of the Ga–Ga pairs at 5.10 Å and in 1/3 at 7.21 Å. The spins form (100) layers 5.1 Å apart, two up and two down.", "This is the lowest state found from six collinear starts. The list's distances and energies, per Ga, are from rougher runs with fewer k-points, on the structure relaxed from parallel spins. With the two compared states relaxed and with the full k-points, this state lies 9.5 meV per Ga below parallel spins.", "In its magnetic order, a distortion strains the crystal by up to 1.4% and shifts atoms by up to 0.01 Å, which is averaged out in the structure that is given."]}}